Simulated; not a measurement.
{"title": "The residual resistivity of W2N (fcc metal with ordered N in half of its octahedral holes) with Al on sites of W, 3.1 for each 100 of all its sites, which is 5% of its W sites", "composition, at.%": {"W": 63.5, "N": 33.3, "Al": 3.1}, "the perfect crystal": "W2N (fcc metal with ordered N in half of its octahedral holes), I4_1/amd (141)", "series": ["The residual resistivity of W2N (fcc metal with ordered N in half of its octahedral holes) with Al on sites of W", "The residual resistivity of W2N (fcc metal with ordered N in half of its octahedral holes) with defects, about 3 for each 100 of all the crystal's sites", "The residual resistivity of nitrides with Al on sites of the other element, about 3 for each 100 of all the crystal's sites"], "method": "The Kubo–Greenwood formula, summed by our own script on the levels and velocities of plane-wave PAW DFT in VASP 6.6.1, in r²SCAN, PBEsol and LDA, all on structures that PBEsol relaxed at 520 eV on 2×2×2 k-points. Each method has one self-consistent run on each cell, on 8 other inequivalent k-points, at 400 eV, with a Gaussian smearing of 0.1 eV and the PBE PAW datasets N, Al and W. The runs have no spin, and no moments were tried. A periodic cell conducts perfectly by itself, so each one's conductivity, as a mean over directions, was summed with an added scattering rate η of 0.1 to 0.5 eV (a Lorentzian's half width), and fitted to 1/(ρ + aη) + cη. The result is the cells' mean ρ, and the extrapolation is our own. The atoms are at rest, so it leaves out phonons, as well as grain boundaries, surfaces, spin–orbit coupling and localisation beyond the cell.", "structures found by": "Three supercells of different shapes each had 128 W and 64 N sites. In each, 6 random W atoms were replaced by Al. Each cell was shaken and relaxed on the learned potential PET-MAD, and PBEsol then relaxed its atoms and its cell. The disorder is frozen in, and wasn't annealed. We didn't calculate whether the crystal would hold so much, or would hold it in this form, so a real film may instead have other defects, clusters or a second phase.", "our tests": "We compared about 680 of our results with about 3 defects for each 100 sites, in PBEsol, with the dilute limit by another method and program, which they needn't match exactly. In hosts with ample carriers, about 530 defects with no spin gave a median of 0.99 times that limit, with four fifths between 0.78 and 1.22 times, and all between 0.3 and 2.5. Another 70 weak scatterers, whose limit is under 5 µΩ·cm, gave 0.8 to 2.3 times, and 34 that were run with spin 0.2 to 1.9. In semimetals and other hosts with few carriers, 46 gave 0.1 to 3.3 times. That leaves out the cases that we call unresolved and ten whose guests lay in another place, and no larger amount was compared. The functionals share these errors, so their spread is no bound on them.", "lab check": "This method narrowly passed its lab check on crystals. r²SCAN (or PBEsol, for three with moments) was off by a factor of 1.32 on average, where our limit for passing is 1.35, against the measured residual resistivities of 21 crystals with 2 to 26% of vacancies or solutes. It gave 0.6 to 1.3 times the measured value, but 3.5 times for one nitride whose perfect crystal is unstable. It put in the right order all ten pairs that differ only in amount, and whose measured values differ by over 20%. None had interstitials or exchanged atoms, and none was of NiAl, TiN, Ru, Mo, Rh or Ir.", "doubts": ["Some of these results are doubtful; see the notes after them."], "results": {"r²SCAN": {"the residual resistivity, in µΩ·cm": 59.4, "the same from each cell alone, µΩ·cm": [59.1, 58.8, 60.3], "the same from η of 0.2 to 0.6 eV, µΩ·cm": 61.7, "the same for the perfect crystal, which should give zero, µΩ·cm": 2.6, "states at the Fermi level, per eV and atom": 0.47, "the perfect crystal's states there": 0.56}, "PBEsol": {"the residual resistivity, in µΩ·cm": 57.2, "the same from each cell alone, µΩ·cm": [58.1, 54.5, 59.0], "the same from η of 0.2 to 0.6 eV, µΩ·cm": 59.7, "the same for the perfect crystal, which should give zero, µΩ·cm": 2.8, "states at the Fermi level, per eV and atom": 0.5, "the perfect crystal's states there": 0.6}, "LDA": {"the residual resistivity, in µΩ·cm": 57.3, "the same from each cell alone, µΩ·cm": [58.4, 54.1, 59.5], "the same from η of 0.2 to 0.6 eV, µΩ·cm": 59.8, "the same for the perfect crystal, which should give zero, µΩ·cm": 2.8, "states at the Fermi level, per eV and atom": 0.5, "the perfect crystal's states there": 0.6}}, "the methods' range, as % of their mean": 4, "the resistivity over the number of defects for each 100 of all the sites, µΩ·cm": {"r²SCAN": 19, "PBEsol": 18, "LDA": 18}, "each element's rough share of the states at the Fermi level within the atoms' spheres, in r²SCAN, %": {"W": 92, "N": 7, "Al": 0}, "the relaxed cells, in PBEsol": {"density, g/cm³": 17.2, "the perfect crystal's density, g/cm³": 17.8, "swelling over the perfect crystal with as many sites, % by volume (unsure by 0.5 points or more)": -0.3, "the largest principal strain of any cell against the perfect crystal, at equal volumes, % (unsure by up to 2 points)": 0.9, "rms move of the atoms from their sites, Å": 0.05, "shortest and typical distance from an atom of the first element to the nearest of the second, Å": {"Al–Al": [2.79, 3.91], "Al–N": [1.96, 2.01], "Al–W": [2.64, 2.7], "N–N": [2.76, 2.85], "N–W": [2.05, 2.1], "W–W": [2.61, 2.71]}}, "the first cell": {"vectors, Å": [[-6.367, -10.63, -3.944], [10.615, -6.383, -3.934], [2.13, -6.37, 11.8]], "atoms, Å": [["N", 2.12, -14.9, -3.96], ["N", 2.12, -12.75, -1.96], ["N", 2.14, -19.13, 3.95], ["N", 2.14, -17.0, 5.88], ["N", 4.25, -17.01, 0.11], ["N", 4.25, -14.87, 1.97], ["N", 6.37, -14.89, -3.92], ["N", 6.37, -12.76, -1.97], ["N", 6.37, -19.13, 3.94], ["N", 6.37, -16.99, 5.86], ["N", -4.23, -12.74, 0.0], ["N", 6.42, -17.01, -1.94], ["N", -2.14, -10.63, -3.86], ["N", -2.12, -8.53, -1.97], ["N", -2.1, -14.86, 3.91], ["N", -2.12, -12.75, 5.9], ["N", 0.0, -12.74, -0.02], ["N", 0.02, -10.62, 1.88], ["N", 2.1, -10.64, -3.9], ["N", 2.11, -8.51, -2.0], ["N", 2.14, -14.89, 3.97], ["N", 2.13, -12.76, 5.9], ["N", 4.25, -12.76, -0.04], ["N", 4.25, -10.61, 2.0], ["N", 6.36, -10.63, -3.94], ["N", 6.36, -8.5, -1.98], ["N", 6.36, -14.89, 3.96], ["N", 6.37, -12.75, 5.89], ["N", 8.5, -12.77, -0.02], ["N", 8.5, -10.62, 1.97], ["N", -2.13, -10.62, 3.86], ["N", 8.5, -14.88, 1.98], ["N", 0.0, -8.53, -0.06], ["N", 0.0, -6.36, 1.98], ["N", 0.0, -12.74, 7.83], ["N", 0.01, -10.62, 9.82], ["N", 2.14, -10.62, 3.9], ["N", 2.13, -8.5, 5.76], ["N", 4.25, -8.51, -0.03], ["N", 4.24, -6.38, 1.96], ["N", 4.26, -12.74, 7.89], ["N", 2.12, -4.25, -1.95], ["N", 6.37, -10.64, 3.93], ["N", 6.37, -8.49, 5.91], ["N", 8.52, -8.52, 0.01], ["N", 2.12, -17.01, -1.94], ["N", 8.49, -12.76, 7.88], ["N", 6.36, -4.25, -1.96], ["N", 10.62, -10.63, 3.9], ["N", 4.25, -19.13, 1.97], ["N", 0.0, -4.25, -0.02], ["N", 0.0, -2.12, 1.98], ["N", -0.02, -8.5, 7.84], ["N", 10.62, -12.77, 5.89], ["N", 2.12, -6.38, 3.92], ["N", 2.13, -4.24, 5.91], ["N", 4.24, -4.26, -0.04], ["N", -2.12, -12.72, -1.96], ["N", 4.27, -8.48, 7.83], ["N", -2.13, -17.0, 5.92], ["N", 6.37, -6.4, 3.9], ["N", 0.0, -14.88, 2.02], ["N", 2.12, -6.38, 11.77], ["N", 4.24, -14.88, -5.9], ["Al", 4.25, -17.0, 2.13], ["Al", -2.18, -10.62, -1.84], ["Al", 0.03, -10.59, -0.15], ["Al", 4.26, -14.9, 7.75], ["Al", 2.09, -8.49, 0.09], ["Al", 2.13, -8.51, 3.73], ["W", 2.1, -14.9, -1.86], ["W", 4.25, -14.91, -3.8], ["W", 4.24, -14.88, -0.11], ["W", 2.13, -14.84, 1.86], ["W", 2.14, -19.13, 6.04], ["W", 4.26, -19.1, 4.08], ["W", 2.12, -12.75, -4.04], ["W", 0.0, -12.83, -2.13], ["W", 6.36, -17.0, 0.18], ["W", 6.41, -17.01, 3.76], ["W", 4.25, -17.03, 5.77], ["W", 6.4, -14.89, -1.82], ["W", -2.11, -8.43, 0.13], ["W", -2.1, -8.52, 3.81], ["W", 6.37, -14.83, 1.85], ["W", 4.24, -12.77, -5.76], ["W", -2.13, -12.73, 7.99], ["W", 6.38, -12.75, -4.07], ["W", 4.25, -12.75, -2.13], ["W", -4.25, -12.74, 2.1], ["W", -2.11, -12.81, 0.16], ["W", -2.09, -12.73, 3.8], ["W", 6.37, -19.21, 1.84], ["W", -0.03, -10.68, -3.78], ["W", -2.08, -10.6, 1.73], ["W", -2.16, -14.88, 6.0], ["W", 0.03, -14.9, 4.11], ["W", -0.04, -14.87, 7.75], ["W", -4.25, -8.46, -2.09], ["W", 0.05, -12.77, 2.06], ["W", 2.13, -12.79, 0.13], ["W", 2.17, -12.73, 3.8], ["W", 0.01, -12.76, 5.74], ["W", 2.17, -10.63, -1.79], ["W", 4.22, -10.69, -3.83], ["W", 4.31, -10.62, -0.1], ["W", 2.12, -10.67, 1.75], ["W", 2.11, -14.88, 6.08], ["W", 4.25, -14.85, 4.09], ["W", 0.01, -8.45, -2.19], ["W", 4.23, -12.76, 2.06], ["W", 6.37, -12.72, 0.12], ["W", 6.32, -12.75, 3.8], ["W", 4.25, -12.78, 5.78], ["W", 6.35, -10.62, -1.84], ["W", 8.5, -10.66, -3.81], ["W", 8.51, -10.64, -0.12], ["W", 6.39, -10.6, 1.83], ["W", 6.42, -14.87, 6.06], ["W", 8.48, -14.9, 4.08], ["W", 6.41, -8.51, -4.06], ["W", 4.23, -8.53, -2.14], ["W", 8.46, -12.77, 2.08], ["W", 0.0, -6.32, 4.08], ["W", 10.62, -12.76, 3.79], ["W", 8.49, -12.8, 5.78], ["W", -2.08, -10.62, 5.97], ["W", 0.01, -10.66, 3.99], ["W", 0.01, -10.62, 7.72], ["W", 8.49, -16.98, 5.77], ["W", -0.03, -8.49, 2.07], ["W", 0.04, -8.51, 5.73], ["W", -2.11, -6.39, -1.87], ["W", 2.14, -12.69, 7.99], ["W", -0.07, -6.39, -0.12], ["W", 8.49, -12.83, -2.11], ["W", 2.12, -10.62, 5.99], ["W", 4.25, -10.71, 4.08], ["W", 4.24, -10.62, 7.76], ["W", 2.13, -10.62, 9.69], ["W", 4.28, -8.5, 2.1], ["W", 6.35, -8.5, 0.11], ["W", 6.38, -8.5, 3.81], ["W", 4.23, -8.5, 5.73], ["W", 2.11, -6.39, -1.81], ["W", 6.37, -12.68, 7.99], ["W", 4.29, -6.39, -0.13], ["W", 2.12, -6.35, 1.79], ["W", 6.38, -10.6, 6.03], ["W", 8.5, -10.63, 4.07], ["W", 8.48, -10.64, 7.74], ["W", 4.24, -4.21, -2.13], ["W", 8.47, -8.5, 2.1], ["W", 10.63, -8.46, 0.14], ["W", 4.23, -19.14, -0.11], ["W", 2.13, -19.19, 1.85], ["W", 6.41, -6.39, -1.83], ["W", 10.62, -12.76, 7.98], ["W", 8.53, -6.38, -0.1], ["W", 6.38, -6.41, 1.82], ["W", 10.64, -10.63, 6.0], ["W", -4.24, -14.9, 4.06], ["W", 6.37, -21.28, 3.8], ["W", 2.12, -14.86, -6.05], ["W", 0.05, -4.24, 2.08], ["W", 2.12, -4.26, 0.13], ["W", 2.17, -4.27, 3.81], ["W", 10.62, -10.61, 1.81], ["W", 10.61, -14.89, 6.02], ["W", 2.12, -8.5, 7.88], ["W", -0.01, -2.12, -0.12], ["W", 8.49, -8.5, -2.09], ["W", 2.13, -6.37, 6.01], ["W", 4.25, -6.32, 4.05], ["W", 4.28, -6.38, 7.75], ["W", 2.13, -6.37, 9.67], ["W", 4.23, -4.24, 2.06], ["W", 0.0, -14.89, -3.81], ["W", -0.03, -14.89, -0.09], ["W", -2.12, -14.86, 1.82], ["W", 4.25, -8.49, 9.93], ["W", 6.38, -8.46, 8.0], ["W", -2.12, -12.76, -4.04], ["W", -4.24, -12.81, -2.1], ["W", -0.01, -17.0, 2.05], ["W", 2.16, -17.02, 0.17], ["W", 2.09, -17.01, 3.77], ["W", 0.02, -17.01, 5.83], ["W", 4.21, -17.01, -5.81], ["W", -4.24, -10.61, -3.77], ["W", -4.31, -10.63, -0.13], ["W", 4.27, -17.01, -2.02]]}, "notes_on_the_results": {"doubts": ["In our other runs this crystal has imaginary harmonic phonons in PBEsol, though those hadn't converged with their meshes, and the perfect supercell's atoms moved little here. "]}, "run_times": ["relaxations with the learned potential PET-MAD, and not DFT, 4 runs (192 atoms): 15 to 22 s each on 4 vCPUs (Intel Xeon).", "PBEsol relaxation, in VASP, 4 runs (192 atoms): 2,531 to 4,675 s each on 32 vCPUs (AMD EPYC, Intel Xeon).", "r²SCAN single point with optical matrix elements, in VASP, 6 runs (192 atoms): 1,267 to 2,363 s each on 32 vCPUs (AMD EPYC, Intel Xeon).", "PBEsol single point with optical matrix elements, in VASP, 6 runs (192 atoms): 1,005 to 2,029 s each on 32 vCPUs (AMD EPYC, Intel Xeon).", "LDA single point with optical matrix elements, in VASP, 6 runs (192 atoms): 734 to 2,009 s each on 32 vCPUs (AMD EPYC, Intel Xeon)."]}